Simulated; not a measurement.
{"material": "amorphous Ta₂O₅ on 4H-SiC", "family": "amorphous insulators on GaN and silicon carbide", "design": {"channel": "4H-SiC", "host": "Ta", "guest": "Ta", "share": 0.1, "nitrogen": 0}, "what": "one periodic stack of amorphous Ta₂O₅ and 4H-SiC(0001), with two interfaces", "formula": "Ta26C120H24O77Si120", "method": "Quenched from the melt with the learned potential PET-MAD, and partly relaxed in r²SCAN with the channel's inner planes held. The barriers use this stack's line-up, HSE06 edges for the channel, and dielectric-dependent PBE0 edges for the vibrating glass. The channel is two mirrored halves, whose backs are capped with hydrogen and face each other across a gap.", "check_against_measurements": {"summary": "Barriers for holes were compared with 18 photoemission values from three groups, mostly of simple oxides on GaN. A change of insulator within one group's values was 0.63 eV off, against 1.03 eV for predicting no change, but among the metal oxides alone it was hardly better than predicting no change. Barriers for electrons failed the same check (1.6 eV off, no better than no change), and oxynitrides, the interface's own dipole and the other properties are unchecked.", "properties": {"barrier for holes": {"bar": "missed, with an error in a change of 0.63 eV, where 0.5 was allowed and predicting no change gives 1.03", "least_change_taken_as_resolved": "0.65 eV"}}, "failed": {"barrier for electrons": "an error in a change of 1.63 eV, against a bar of 0.50 and 1.60 for predicting no change"}}, "caveats": ["The hybrid's gaps of these glasses can miss those of real films by about 2 eV either way. Silica's is 9.9 eV against a measured 8.9 (Afanas'ev and Stesmans, 2000), and MgO's barriers on GaN are 2.3 eV for holes and 0.1 for electrons, against a measured 1.2 and 2.8 (Supardan and colleagues, 2019)."], "caution": "Some of these results are doubtful; see the notes after them.", "quench_ps": 13.8, "barriers_ev": {"electrons": 0.208, "holes": 2.334}, "r2scan_gap_at_one_k_point_ev": 2.495, "largest_force_left_ev_angstrom": 0.112, "structure_from_learned_potential": {"lattice_angstrom": [[9.228, 5.328, 0.0], [-9.228, 5.328, 0.0], [0.0, 0.0, 44.648]], "sites_fractional": [["Si", 0.0073, 0.5071, 0.6156], ["Si", 0.1592, 0.838, 0.6171], ["Si", 0.9963, 0.0024, 0.6121], ["Si", 0.1633, 0.334, 0.6122], ["Si", 0.3418, 0.6747, 0.6149], ["Si", 0.3275, 0.1749, 0.6182], ["Si", 0.502, 0.5045, 0.6136], ["Si", 0.6687, 0.8415, 0.61], ["Si", 0.5048, 0.0084, 0.6156], ["Si", 0.6712, 0.3361, 0.6139], ["Si", 0.8332, 0.6655, 0.611], ["Si", 0.8335, 0.1714, 0.6125], ["C", 0.1716, 0.6751, 0.602], ["C", 0.332, 0.0058, 0.604], ["C", 0.165, 0.1679, 0.5994], ["C", 0.3337, 0.5029, 0.6002], ["C", 0.5008, 0.8411, 0.599], ["C", 0.5002, 0.3356, 0.6018], ["C", 0.6668, 0.6699, 0.5986], ["C", 0.8349, 0.0064, 0.5981], ["C", 0.6666, 0.1698, 0.5988], ["C", 0.8377, 0.501, 0.5996], ["C", 0.9983, 0.8363, 0.5987], ["C", 0.0003, 0.3392, 0.5995], ["Si", 0.1677, 0.6686, 0.5586], ["Si", 0.3329, 0.0012, 0.5593], ["Si", 0.1669, 0.1665, 0.5574], ["Si", 0.3334, 0.5006, 0.5576], ["Si", 0.4994, 0.835, 0.5572], ["Si", 0.4994, 0.3329, 0.5584], ["Si", 0.6664, 0.6667, 0.5568], ["Si", 0.8338, 0.0013, 0.5565], ["Si", 0.6662, 0.1668, 0.5572], ["Si", 0.8345, 0.4995, 0.5574], ["Si", 0.0003, 0.834, 0.5571], ["Si", 0.9998, 0.3349, 0.5574], ["C", 0.1667, 0.5, 0.5434], ["C", 0.3333, 0.8333, 0.5434], ["C", 0.1667, 1.0, 0.5434], ["C", 0.3333, 0.3333, 0.5434], ["C", 0.5, 0.6667, 0.5434], ["C", 0.5, 0.1667, 0.5434], ["C", 0.6667, 0.5, 0.5434], ["C", 0.8333, 0.8333, 0.5434], ["C", 0.6667, 1.0, 0.5434], ["C", 0.8333, 0.3333, 0.5434], ["C", 0.0, 0.6667, 0.5434], ["C", 0.0, 0.1667, 0.5434], ["Si", 0.1667, 0.5, 0.501], ["Si", 0.3333, 0.8333, 0.501], ["Si", 0.1667, 1.0, 0.501], ["Si", 0.3333, 0.3333, 0.501], ["Si", 0.5, 0.6667, 0.501], ["Si", 0.5, 0.1667, 0.501], ["Si", 0.6667, 0.5, 0.501], ["Si", 0.8333, 0.8333, 0.501], ["Si", 0.6667, 1.0, 0.501], ["Si", 0.8333, 0.3333, 0.501], ["Si", 0.0, 0.6667, 0.501], ["Si", 0.0, 0.1667, 0.501], ["C", 0.1667, 0.6667, 0.4869], ["C", 0.3333, 0.0, 0.4869], ["C", 0.1667, 0.1667, 0.4869], ["C", 0.3333, 0.5, 0.4869], ["C", 0.5, 0.8333, 0.4869], ["C", 0.5, 0.3333, 0.4869], ["C", 0.6667, 0.6667, 0.4869], ["C", 0.8333, 0.0, 0.4869], ["C", 0.6667, 0.1667, 0.4869], ["C", 0.8333, 0.5, 0.4869], ["C", 0.0, 0.8333, 0.4869], ["C", 0.0, 0.3333, 0.4869], ["Si", 0.1667, 0.6667, 0.4446], ["Si", 0.3333, 0.0, 0.4446], ["Si", 0.1667, 0.1667, 0.4446], ["Si", 0.3333, 0.5, 0.4446], ["Si", 0.5, 0.8333, 0.4446], ["Si", 0.5, 0.3333, 0.4446], ["Si", 0.6667, 0.6667, 0.4446], ["Si", 0.8333, 0.0, 0.4446], ["Si", 0.6667, 0.1667, 0.4446], ["Si", 0.8333, 0.5, 0.4446], ["Si", 0.0, 0.8333, 0.4446], ["Si", 0.0, 0.3333, 0.4446], ["C", 1.0, 0.5, 0.4306], ["C", 0.1667, 0.8333, 0.4306], ["C", 0.0, 0.0, 0.4306], ["C", 0.1667, 0.3333, 0.4306], ["C", 0.3333, 0.6667, 0.4306], ["C", 0.3333, 0.1667, 0.4306], ["C", 0.5, 0.5, 0.4306], ["C", 0.6667, 0.8333, 0.4306], ["C", 0.5, 1.0, 0.4306], ["C", 0.6667, 0.3333, 0.4306], ["C", 0.8333, 0.6667, 0.4306], ["C", 0.8333, 0.1667, 0.4306], ["Si", 1.0, 0.5, 0.3882], ["Si", 0.1667, 0.8333, 0.3882], ["Si", 0.0, 0.0, 0.3882], ["Si", 0.1667, 0.3333, 0.3882], ["Si", 0.3333, 0.6667, 0.3882], ["Si", 0.3333, 0.1667, 0.3882], ["Si", 0.5, 0.5, 0.3882], ["Si", 0.6667, 0.8333, 0.3882], ["Si", 0.5, 1.0, 0.3882], ["Si", 0.6667, 0.3333, 0.3882], ["Si", 0.8333, 0.6667, 0.3882], ["Si", 0.8333, 0.1667, 0.3882], ["C", 0.1667, 0.6667, 0.3741], ["C", 0.3333, 0.0, 0.3741], ["C", 0.1667, 0.1667, 0.3741], ["C", 0.3333, 0.5, 0.3741], ["C", 0.5, 0.8333, 0.3741], ["C", 0.5, 0.3333, 0.3741], ["C", 0.6667, 0.6667, 0.3741], ["C", 0.8333, 0.0, 0.3741], ["C", 0.6667, 0.1667, 0.3741], ["C", 0.8333, 0.5, 0.3741], ["C", 0.0, 0.8333, 0.3741], ["C", 0.0, 0.3333, 0.3741], ["H", 0.1667, 0.6667, 0.3501], ["H", 0.3333, 0.0, 0.3501], ["H", 0.1667, 0.1667, 0.3501], ["H", 0.3333, 0.5, 0.3501], ["H", 0.5, 0.8333, 0.3501], ["H", 0.5, 0.3333, 0.3501], ["H", 0.6667, 0.6667, 0.3501], ["H", 0.8333, 0.0, 0.3501], ["H", 0.6667, 0.1667, 0.3501], ["H", 0.8333, 0.5, 0.3501], ["H", 0.0, 0.8333, 0.3501], ["H", 0.0, 0.3333, 0.3501], ["Si", 0.0017, 0.5041, 0.9994], ["Si", 0.1683, 0.8392, 0.0007], ["Si", 0.9987, 0.0006, 0.0008], ["Si", 0.1686, 0.3376, 0.9991], ["Si", 0.3346, 0.6676, 0.0007], ["Si", 0.3334, 0.1688, 0.0006], ["Si", 0.5022, 0.5039, 0.0005], ["Si", 0.6683, 0.8363, 0.9999], ["Si", 0.4989, 0.0051, 0.9999], ["Si", 0.6732, 0.3381, 0.9991], ["Si", 0.8387, 0.669, 0.9995], ["Si", 0.8325, 0.1636, 0.998], ["C", 0.1681, 0.6702, 0.0136], ["C", 0.3336, 0.003, 0.0152], ["C", 0.166, 0.1696, 0.0135], ["C", 0.3346, 0.5008, 0.0149], ["C", 0.5011, 0.8369, 0.0135], ["C", 0.5036, 0.3364, 0.0131], ["C", 0.6704, 0.6694, 0.0132], ["C", 0.8336, 0.0014, 0.0146], ["C", 0.6694, 0.1695, 0.0131], ["C", 0.8359, 0.5031, 0.0144], ["C", 0.0005, 0.8352, 0.0147], ["C", 0.9996, 0.3341, 0.0123], ["Si", 0.1667, 0.6672, 0.0561], ["Si", 0.3333, 0.0003, 0.0567], ["Si", 0.1664, 0.1673, 0.0561], ["Si", 0.3333, 0.4997, 0.0566], ["Si", 0.5003, 0.8342, 0.056], ["Si", 0.5009, 0.3339, 0.056], ["Si", 0.6676, 0.6672, 0.056], ["Si", 0.8333, 0.0004, 0.0564], ["Si", 0.6675, 0.1673, 0.0558], ["Si", 0.8337, 0.5005, 0.0563], ["Si", 0.9998, 0.8334, 0.0566], ["Si", 0.9996, 0.3332, 0.0555], ["C", 0.1667, 0.5, 0.0704], ["C", 0.3333, 0.8333, 0.0704], ["C", 0.1667, 1.0, 0.0704], ["C", 0.3333, 0.3333, 0.0704], ["C", 0.5, 0.6667, 0.0704], ["C", 0.5, 0.1667, 0.0704], ["C", 0.6667, 0.5, 0.0704], ["C", 0.8333, 0.8333, 0.0704], ["C", 0.6667, 1.0, 0.0704], ["C", 0.8333, 0.3333, 0.0704], ["C", 0.0, 0.6667, 0.0704], ["C", 0.0, 0.1667, 0.0704], ["Si", 0.1667, 0.5, 0.1128], ["Si", 0.3333, 0.8333, 0.1128], ["Si", 0.1667, 1.0, 0.1128], ["Si", 0.3333, 0.3333, 0.1128], ["Si", 0.5, 0.6667, 0.1128], ["Si", 0.5, 0.1667, 0.1128], ["Si", 0.6667, 0.5, 0.1128], ["Si", 0.8333, 0.8333, 0.1128], ["Si", 0.6667, 1.0, 0.1128], ["Si", 0.8333, 0.3333, 0.1128], ["Si", 0.0, 0.6667, 0.1128], ["Si", 0.0, 0.1667, 0.1128], ["C", 0.1667, 0.6667, 0.1269], ["C", 0.3333, 0.0, 0.1269], ["C", 0.1667, 0.1667, 0.1269], ["C", 0.3333, 0.5, 0.1269], ["C", 0.5, 0.8333, 0.1269], ["C", 0.5, 0.3333, 0.1269], ["C", 0.6667, 0.6667, 0.1269], ["C", 0.8333, 0.0, 0.1269], ["C", 0.6667, 0.1667, 0.1269], ["C", 0.8333, 0.5, 0.1269], ["C", 0.0, 0.8333, 0.1269], ["C", 0.0, 0.3333, 0.1269], ["Si", 0.1667, 0.6667, 0.1692], ["Si", 0.3333, 0.0, 0.1692], ["Si", 0.1667, 0.1667, 0.1692], ["Si", 0.3333, 0.5, 0.1692], ["Si", 0.5, 0.8333, 0.1692], ["Si", 0.5, 0.3333, 0.1692], ["Si", 0.6667, 0.6667, 0.1692], ["Si", 0.8333, 0.0, 0.1692], ["Si", 0.6667, 0.1667, 0.1692], ["Si", 0.8333, 0.5, 0.1692], ["Si", 0.0, 0.8333, 0.1692], ["Si", 0.0, 0.3333, 0.1692], ["C", 1.0, 0.5, 0.1832], ["C", 0.1667, 0.8333, 0.1832], ["C", 0.0, 0.0, 0.1832], ["C", 0.1667, 0.3333, 0.1832], ["C", 0.3333, 0.6667, 0.1832], ["C", 0.3333, 0.1667, 0.1832], ["C", 0.5, 0.5, 0.1832], ["C", 0.6667, 0.8333, 0.1832], ["C", 0.5, 1.0, 0.1832], ["C", 0.6667, 0.3333, 0.1832], ["C", 0.8333, 0.6667, 0.1832], ["C", 0.8333, 0.1667, 0.1832], ["Si", 1.0, 0.5, 0.2256], ["Si", 0.1667, 0.8333, 0.2256], ["Si", 0.0, 0.0, 0.2256], ["Si", 0.1667, 0.3333, 0.2256], ["Si", 0.3333, 0.6667, 0.2256], ["Si", 0.3333, 0.1667, 0.2256], ["Si", 0.5, 0.5, 0.2256], ["Si", 0.6667, 0.8333, 0.2256], ["Si", 0.5, 1.0, 0.2256], ["Si", 0.6667, 0.3333, 0.2256], ["Si", 0.8333, 0.6667, 0.2256], ["Si", 0.8333, 0.1667, 0.2256], ["C", 0.1667, 0.6667, 0.2397], ["C", 0.3333, 0.0, 0.2397], ["C", 0.1667, 0.1667, 0.2397], ["C", 0.3333, 0.5, 0.2397], ["C", 0.5, 0.8333, 0.2397], ["C", 0.5, 0.3333, 0.2397], ["C", 0.6667, 0.6667, 0.2397], ["C", 0.8333, 0.0, 0.2397], ["C", 0.6667, 0.1667, 0.2397], ["C", 0.8333, 0.5, 0.2397], ["C", 0.0, 0.8333, 0.2397], ["C", 0.0, 0.3333, 0.2397], ["H", 0.1667, 0.6667, 0.2637], ["H", 0.3333, 0.0, 0.2637], ["H", 0.1667, 0.1667, 0.2637], ["H", 0.3333, 0.5, 0.2637], ["H", 0.5, 0.8333, 0.2637], ["H", 0.5, 0.3333, 0.2637], ["H", 0.6667, 0.6667, 0.2637], ["H", 0.8333, 0.0, 0.2637], ["H", 0.6667, 0.1667, 0.2637], ["H", 0.8333, 0.5, 0.2637], ["H", 0.0, 0.8333, 0.2637], ["H", 0.0, 0.3333, 0.2637], ["Ta", 0.769, 0.4315, 0.7781], ["O", 0.9759, 0.9897, 0.6494], ["O", 0.8919, 0.3813, 0.9073], ["O", 0.1179, 0.8378, 0.6527], ["O", 0.5681, 0.5285, 0.8603], ["Ta", 0.6921, 0.1849, 0.6758], ["O", 0.979, 0.6835, 0.9096], ["O", 0.1644, 0.8593, 0.9641], ["O", 0.6912, 0.4795, 0.9096], ["O", 0.4069, 0.6833, 0.8522], ["O", 0.4981, 0.515, 0.9634], ["O", 0.9049, 0.1353, 0.9019], ["O", 0.6549, 0.4416, 0.7453], ["O", 0.1979, 0.1662, 0.8101], ["Ta", 0.1627, 0.5316, 0.7762], ["O", 0.3672, 0.3811, 0.9096], ["O", 0.1593, 0.7143, 0.7088], ["O", 0.6485, 0.3167, 0.8071], ["O", 0.2178, 0.7379, 0.871], ["O", 0.1946, 0.4358, 0.8111], ["O", 0.0572, 0.4413, 0.737], ["Ta", 0.2206, 0.2843, 0.6838], ["O", 0.6873, 0.3295, 0.6501], ["O", 0.3342, 0.6503, 0.9647], ["O", 0.3901, 0.2567, 0.7665], ["O", 0.1832, 0.3552, 0.9619], ["Ta", 0.894, 0.2244, 0.7326], ["Ta", 0.8451, 0.4826, 0.9339], ["Ta", 0.4932, 0.8473, 0.742], ["O", 0.4106, 0.9622, 0.7326], ["Ta", 0.3251, 0.3602, 0.7914], ["O", 0.5111, 0.5236, 0.6506], ["O", 0.4868, 0.0213, 0.964], ["O", 0.9714, 0.5031, 0.7837], ["O", 0.8991, 0.1476, 0.8364], ["Ta", 0.2105, 0.5864, 0.8442], ["O", 0.501, 0.7487, 0.7086], ["Ta", 0.2079, 0.9131, 0.7255], ["O", 0.8621, 0.8698, 0.9157], ["Ta", 0.7839, 0.9826, 0.932], ["O", 0.4968, 0.5182, 0.8041], ["O", 0.5345, 0.0325, 0.6523], ["Ta", 0.7901, 0.0332, 0.803], ["O", 0.2818, 0.1074, 0.7145], ["Ta", 0.3453, 0.5042, 0.94], ["O", 0.331, 0.164, 0.9644], ["Ta", 0.3629, 0.0473, 0.9353], ["Ta", 0.4326, 0.8171, 0.8881], ["O", 0.4644, 0.2439, 0.8553], ["O", 0.8608, 0.6722, 0.9622], ["O", 0.232, 0.4775, 0.6916], ["O", 0.1446, 0.3152, 0.6483], ["Ta", 0.6826, 0.6474, 0.8271], ["Ta", 0.4801, 0.2948, 0.7271], ["O", 0.2619, 0.4212, 0.7597], ["Ta", 0.5645, 0.1531, 0.8387], ["O", 0.0348, 0.5231, 0.6525], ["O", 0.7429, 0.7484, 0.6892], ["Ta", 0.0091, 0.8532, 0.936], ["Ta", 0.0151, 0.7113, 0.8655], ["O", 0.4859, 0.1959, 0.9111], ["O", 0.8408, 0.7042, 0.8553], ["O", 0.1563, 0.9088, 0.7661], ["O", 0.6463, 0.9055, 0.7672], ["O", 0.6683, 0.848, 0.6466], ["O", 0.1085, 0.8762, 0.8368], ["O", 0.8258, 0.1691, 0.6487], ["O", 0.6994, 0.3569, 0.9625], ["O", 0.8243, 0.1371, 0.9616], ["O", 0.352, 0.8806, 0.9166], ["O", 0.1715, 0.9862, 0.9148], ["O", 0.7391, 0.2517, 0.8604], ["O", 0.9932, 0.5093, 0.9629], ["O", 0.6238, 0.9169, 0.907], ["O", 0.8881, 0.3484, 0.6959], ["O", 0.986, 0.9863, 0.964], ["O", 0.1135, 0.4075, 0.8681], ["O", 0.0225, 0.8625, 0.7094], ["Ta", 0.9176, 0.2661, 0.8737], ["O", 0.6765, 0.8455, 0.9634], ["O", 0.3912, 0.0446, 0.8096], ["Ta", 0.207, 0.9967, 0.8051], ["O", 0.7819, 0.606, 0.7979], ["O", 0.2109, 0.6775, 0.8077], ["O", 0.3836, 0.6873, 0.6505], ["Ta", 0.933, 0.8239, 0.6718], ["Ta", 0.5531, 0.6951, 0.6722], ["O", 0.9163, 0.1356, 0.7694], ["O", 0.4939, 0.9803, 0.8608], ["O", 0.5725, 0.2211, 0.7038], ["Ta", 0.0859, 0.5216, 0.6939], ["O", 0.3761, 0.6353, 0.9091], ["O", 0.9851, 0.5472, 0.8479], ["O", 0.0576, 0.1996, 0.708], ["O", 0.7777, 0.278, 0.7547], ["O", 0.7322, 0.0822, 0.7101], ["Ta", 0.5159, 0.3762, 0.8888], ["O", 0.3027, 0.1959, 0.6541], ["O", 0.6509, 0.0782, 0.8086], ["O", 0.8358, 0.6565, 0.6474], ["O", 0.7302, 0.8408, 0.819], ["O", 0.3285, 0.6965, 0.7586], ["O", 0.4125, 0.3933, 0.7043]]}, "structure_after_r2scan": {"lattice_angstrom": [[9.228, 5.328, 0.0], [-9.228, 5.328, 0.0], [0.0, 0.0, 44.648]], "sites_fractional": [["Si", 0.0061, 0.503, 0.6156], ["Si", 0.1592, 0.8344, 0.6169], ["Si", 0.9955, 0.999, 0.6123], ["Si", 0.1624, 0.3312, 0.6119], ["Si", 0.3409, 0.6714, 0.6149], ["Si", 0.3266, 0.1708, 0.6177], ["Si", 0.5012, 0.5017, 0.6137], ["Si", 0.6676, 0.8388, 0.6102], ["Si", 0.5035, 0.0042, 0.6149], ["Si", 0.6701, 0.3324, 0.6144], ["Si", 0.8329, 0.6628, 0.6112], ["Si", 0.833, 0.1679, 0.6121], ["C", 0.1707, 0.6717, 0.6021], ["C", 0.3313, 0.0027, 0.6038], ["C", 0.164, 0.1651, 0.5994], ["C", 0.333, 0.5001, 0.6002], ["C", 0.4998, 0.8376, 0.5988], ["C", 0.4998, 0.3332, 0.6021], ["C", 0.6665, 0.6676, 0.599], ["C", 0.8343, 0.0032, 0.5981], ["C", 0.666, 0.1672, 0.5987], ["C", 0.8364, 0.4979, 0.5998], ["C", 0.9979, 0.8334, 0.5988], ["C", 0.9995, 0.3363, 0.5993], ["Si", 0.1676, 0.6679, 0.5586], ["Si", 0.3327, 0.0006, 0.5591], ["Si", 0.1665, 0.1659, 0.5574], ["Si", 0.3333, 0.5002, 0.5576], ["Si", 0.4993, 0.8344, 0.5571], ["Si", 0.4995, 0.3325, 0.5584], ["Si", 0.6664, 0.6664, 0.5569], ["Si", 0.8337, 0.0008, 0.5565], ["Si", 0.6662, 0.1665, 0.5572], ["Si", 0.8343, 0.4989, 0.5575], ["Si", 0.0001, 0.8335, 0.5571], ["Si", 0.9996, 0.3343, 0.5573], ["C", 0.1667, 0.5, 0.5434], ["C", 0.3333, 0.8333, 0.5434], ["C", 0.1667, 1.0, 0.5434], ["C", 0.3333, 0.3333, 0.5434], ["C", 0.5, 0.6667, 0.5434], ["C", 0.5, 0.1667, 0.5434], ["C", 0.6667, 0.5, 0.5434], ["C", 0.8333, 0.8333, 0.5434], ["C", 0.6667, 1.0, 0.5434], ["C", 0.8333, 0.3333, 0.5434], ["C", 0.0, 0.6667, 0.5434], ["C", 0.0, 0.1667, 0.5434], ["Si", 0.1667, 0.5, 0.501], ["Si", 0.3333, 0.8333, 0.501], ["Si", 0.1667, 1.0, 0.501], ["Si", 0.3333, 0.3333, 0.501], ["Si", 0.5, 0.6667, 0.501], ["Si", 0.5, 0.1667, 0.501], ["Si", 0.6667, 0.5, 0.501], ["Si", 0.8333, 0.8333, 0.501], ["Si", 0.6667, 1.0, 0.501], ["Si", 0.8333, 0.3333, 0.501], ["Si", 0.0, 0.6667, 0.501], ["Si", 0.0, 0.1667, 0.501], ["C", 0.1667, 0.6667, 0.4869], ["C", 0.3333, 0.0, 0.4869], ["C", 0.1667, 0.1667, 0.4869], ["C", 0.3333, 0.5, 0.4869], ["C", 0.5, 0.8333, 0.4869], ["C", 0.5, 0.3333, 0.4869], ["C", 0.6667, 0.6667, 0.4869], ["C", 0.8333, 0.0, 0.4869], ["C", 0.6667, 0.1667, 0.4869], ["C", 0.8333, 0.5, 0.4869], ["C", 0.0, 0.8333, 0.4869], ["C", 0.0, 0.3333, 0.4869], ["Si", 0.1667, 0.6667, 0.4446], ["Si", 0.3333, 0.0, 0.4446], ["Si", 0.1667, 0.1667, 0.4446], ["Si", 0.3333, 0.5, 0.4446], ["Si", 0.5, 0.8333, 0.4446], ["Si", 0.5, 0.3333, 0.4446], ["Si", 0.6667, 0.6667, 0.4446], ["Si", 0.8333, 0.0, 0.4446], ["Si", 0.6667, 0.1667, 0.4446], ["Si", 0.8333, 0.5, 0.4446], ["Si", 0.0, 0.8333, 0.4446], ["Si", 0.0, 0.3333, 0.4446], ["C", 1.0, 0.5, 0.4306], ["C", 0.1667, 0.8333, 0.4306], ["C", 0.0, 0.0, 0.4306], ["C", 0.1667, 0.3333, 0.4306], ["C", 0.3333, 0.6667, 0.4306], ["C", 0.3333, 0.1667, 0.4306], ["C", 0.5, 0.5, 0.4306], ["C", 0.6667, 0.8333, 0.4306], ["C", 0.5, 1.0, 0.4306], ["C", 0.6667, 0.3333, 0.4306], ["C", 0.8333, 0.6667, 0.4306], ["C", 0.8333, 0.1667, 0.4306], ["Si", 1.0, 0.5, 0.3882], ["Si", 0.1667, 0.8333, 0.3882], ["Si", 0.0, 0.0, 0.3882], ["Si", 0.1667, 0.3333, 0.3882], ["Si", 0.3333, 0.6667, 0.3882], ["Si", 0.3333, 0.1667, 0.3882], ["Si", 0.5, 0.5, 0.3882], ["Si", 0.6667, 0.8333, 0.3882], ["Si", 0.5, 1.0, 0.3882], ["Si", 0.6667, 0.3333, 0.3882], ["Si", 0.8333, 0.6667, 0.3882], ["Si", 0.8333, 0.1667, 0.3882], ["C", 0.1667, 0.6667, 0.3741], ["C", 0.3333, 0.0, 0.3741], ["C", 0.1667, 0.1667, 0.3741], ["C", 0.3333, 0.5, 0.3741], ["C", 0.5, 0.8333, 0.3741], ["C", 0.5, 0.3333, 0.3741], ["C", 0.6667, 0.6667, 0.3741], ["C", 0.8333, 0.0, 0.3741], ["C", 0.6667, 0.1667, 0.3741], ["C", 0.8333, 0.5, 0.3741], ["C", 0.0, 0.8333, 0.3741], ["C", 0.0, 0.3333, 0.3741], ["H", 0.1667, 0.6667, 0.3501], ["H", 0.3333, 0.0, 0.3501], ["H", 0.1667, 0.1667, 0.3501], ["H", 0.3333, 0.5, 0.3501], ["H", 0.5, 0.8333, 0.3501], ["H", 0.5, 0.3333, 0.3501], ["H", 0.6667, 0.6667, 0.3501], ["H", 0.8333, 0.0, 0.3501], ["H", 0.6667, 0.1667, 0.3501], ["H", 0.8333, 0.5, 0.3501], ["H", 0.0, 0.8333, 0.3501], ["H", 0.0, 0.3333, 0.3501], ["Si", 0.9999, 0.4997, 0.9996], ["Si", 0.1665, 0.835, 0.0009], ["Si", 0.9969, 0.9965, 0.0008], ["Si", 0.1665, 0.3327, 0.9997], ["Si", 0.3334, 0.6633, 0.0005], ["Si", 0.3321, 0.1644, 0.0005], ["Si", 0.5008, 0.4996, 0.0009], ["Si", 0.6664, 0.8318, 0.0004], ["Si", 0.4972, 0.0002, 0.0002], ["Si", 0.6707, 0.3333, 0.9996], ["Si", 0.8365, 0.6644, 0.9998], ["Si", 0.8305, 0.1592, 0.9983], ["C", 0.1671, 0.6666, 0.0133], ["C", 0.3322, 0.9993, 0.0152], ["C", 0.1648, 0.1653, 0.0134], ["C", 0.3332, 0.4971, 0.0151], ["C", 0.4995, 0.8328, 0.0135], ["C", 0.5017, 0.3323, 0.0132], ["C", 0.6688, 0.6655, 0.0134], ["C", 0.8325, 0.9978, 0.0146], ["C", 0.6675, 0.1652, 0.0132], ["C", 0.8344, 0.4993, 0.0145], ["C", 0.999, 0.8317, 0.0147], ["C", 0.9979, 0.3303, 0.0124], ["Si", 0.1666, 0.6667, 0.0561], ["Si", 0.333, 0.9997, 0.0568], ["Si", 0.1661, 0.1665, 0.0562], ["Si", 0.3331, 0.4992, 0.0567], ["Si", 0.4998, 0.8334, 0.0561], ["Si", 0.5005, 0.3331, 0.0561], ["Si", 0.6674, 0.6665, 0.0562], ["Si", 0.8331, 0.9999, 0.0565], ["Si", 0.6671, 0.1665, 0.0559], ["Si", 0.8335, 0.4999, 0.0564], ["Si", 0.9995, 0.8328, 0.0566], ["Si", 0.9992, 0.3324, 0.0556], ["C", 0.1667, 0.5, 0.0704], ["C", 0.3333, 0.8333, 0.0704], ["C", 0.1667, 1.0, 0.0704], ["C", 0.3333, 0.3333, 0.0704], ["C", 0.5, 0.6667, 0.0704], ["C", 0.5, 0.1667, 0.0704], ["C", 0.6667, 0.5, 0.0704], ["C", 0.8333, 0.8333, 0.0704], ["C", 0.6667, 1.0, 0.0704], ["C", 0.8333, 0.3333, 0.0704], ["C", 0.0, 0.6667, 0.0704], ["C", 0.0, 0.1667, 0.0704], ["Si", 0.1667, 0.5, 0.1128], ["Si", 0.3333, 0.8333, 0.1128], ["Si", 0.1667, 1.0, 0.1128], ["Si", 0.3333, 0.3333, 0.1128], ["Si", 0.5, 0.6667, 0.1128], ["Si", 0.5, 0.1667, 0.1128], ["Si", 0.6667, 0.5, 0.1128], ["Si", 0.8333, 0.8333, 0.1128], ["Si", 0.6667, 1.0, 0.1128], ["Si", 0.8333, 0.3333, 0.1128], ["Si", 0.0, 0.6667, 0.1128], ["Si", 0.0, 0.1667, 0.1128], ["C", 0.1667, 0.6667, 0.1269], ["C", 0.3333, 0.0, 0.1269], ["C", 0.1667, 0.1667, 0.1269], ["C", 0.3333, 0.5, 0.1269], ["C", 0.5, 0.8333, 0.1269], ["C", 0.5, 0.3333, 0.1269], ["C", 0.6667, 0.6667, 0.1269], ["C", 0.8333, 0.0, 0.1269], ["C", 0.6667, 0.1667, 0.1269], ["C", 0.8333, 0.5, 0.1269], ["C", 0.0, 0.8333, 0.1269], ["C", 0.0, 0.3333, 0.1269], ["Si", 0.1667, 0.6667, 0.1692], ["Si", 0.3333, 0.0, 0.1692], ["Si", 0.1667, 0.1667, 0.1692], ["Si", 0.3333, 0.5, 0.1692], ["Si", 0.5, 0.8333, 0.1692], ["Si", 0.5, 0.3333, 0.1692], ["Si", 0.6667, 0.6667, 0.1692], ["Si", 0.8333, 0.0, 0.1692], ["Si", 0.6667, 0.1667, 0.1692], ["Si", 0.8333, 0.5, 0.1692], ["Si", 0.0, 0.8333, 0.1692], ["Si", 0.0, 0.3333, 0.1692], ["C", 1.0, 0.5, 0.1832], ["C", 0.1667, 0.8333, 0.1832], ["C", 0.0, 0.0, 0.1832], ["C", 0.1667, 0.3333, 0.1832], ["C", 0.3333, 0.6667, 0.1832], ["C", 0.3333, 0.1667, 0.1832], ["C", 0.5, 0.5, 0.1832], ["C", 0.6667, 0.8333, 0.1832], ["C", 0.5, 1.0, 0.1832], ["C", 0.6667, 0.3333, 0.1832], ["C", 0.8333, 0.6667, 0.1832], ["C", 0.8333, 0.1667, 0.1832], ["Si", 1.0, 0.5, 0.2256], ["Si", 0.1667, 0.8333, 0.2256], ["Si", 0.0, 0.0, 0.2256], ["Si", 0.1667, 0.3333, 0.2256], ["Si", 0.3333, 0.6667, 0.2256], ["Si", 0.3333, 0.1667, 0.2256], ["Si", 0.5, 0.5, 0.2256], ["Si", 0.6667, 0.8333, 0.2256], ["Si", 0.5, 1.0, 0.2256], ["Si", 0.6667, 0.3333, 0.2256], ["Si", 0.8333, 0.6667, 0.2256], ["Si", 0.8333, 0.1667, 0.2256], ["C", 0.1667, 0.6667, 0.2397], ["C", 0.3333, 0.0, 0.2397], ["C", 0.1667, 0.1667, 0.2397], ["C", 0.3333, 0.5, 0.2397], ["C", 0.5, 0.8333, 0.2397], ["C", 0.5, 0.3333, 0.2397], ["C", 0.6667, 0.6667, 0.2397], ["C", 0.8333, 0.0, 0.2397], ["C", 0.6667, 0.1667, 0.2397], ["C", 0.8333, 0.5, 0.2397], ["C", 0.0, 0.8333, 0.2397], ["C", 0.0, 0.3333, 0.2397], ["H", 0.1667, 0.6667, 0.2637], ["H", 0.3333, 0.0, 0.2637], ["H", 0.1667, 0.1667, 0.2637], ["H", 0.3333, 0.5, 0.2637], ["H", 0.5, 0.8333, 0.2637], ["H", 0.5, 0.3333, 0.2637], ["H", 0.6667, 0.6667, 0.2637], ["H", 0.8333, 0.0, 0.2637], ["H", 0.6667, 0.1667, 0.2637], ["H", 0.8333, 0.5, 0.2637], ["H", 0.0, 0.8333, 0.2637], ["H", 0.0, 0.3333, 0.2637], ["Ta", 0.7566, 0.4025, 0.7782], ["O", 0.9762, 0.9836, 0.6497], ["O", 0.8876, 0.372, 0.9078], ["O", 0.1192, 0.8321, 0.6526], ["O", 0.5569, 0.5082, 0.8609], ["Ta", 0.6883, 0.1714, 0.6752], ["O", 0.9722, 0.6697, 0.9103], ["O", 0.1612, 0.8535, 0.9642], ["O", 0.6838, 0.4617, 0.9097], ["O", 0.4089, 0.669, 0.8528], ["O", 0.4966, 0.5061, 0.9637], ["O", 0.8943, 0.1256, 0.902], ["O", 0.6435, 0.4123, 0.7456], ["O", 0.1824, 0.1265, 0.8119], ["Ta", 0.1473, 0.4895, 0.7781], ["O", 0.3643, 0.365, 0.911], ["O", 0.1488, 0.6863, 0.7107], ["O", 0.6345, 0.284, 0.8064], ["O", 0.2071, 0.7038, 0.8725], ["O", 0.1878, 0.4035, 0.8138], ["O", 0.0488, 0.4125, 0.7374], ["Ta", 0.2159, 0.2742, 0.6827], ["O", 0.6839, 0.3208, 0.6507], ["O", 0.3334, 0.6414, 0.9645], ["O", 0.3828, 0.2256, 0.768], ["O", 0.1783, 0.3445, 0.9625], ["Ta", 0.8853, 0.2, 0.7327], ["Ta", 0.8401, 0.4719, 0.9348], ["Ta", 0.4788, 0.8065, 0.745], ["O", 0.3953, 0.9201, 0.7368], ["Ta", 0.3115, 0.3191, 0.7935], ["O", 0.5109, 0.5196, 0.651], ["O", 0.4829, 0.0098, 0.9641], ["O", 0.9577, 0.4669, 0.7851], ["O", 0.8938, 0.133, 0.8369], ["Ta", 0.2125, 0.5579, 0.8458], ["O", 0.4986, 0.7262, 0.7099], ["Ta", 0.1953, 0.8798, 0.7283], ["O", 0.8563, 0.8606, 0.9154], ["Ta", 0.7788, 0.9733, 0.9328], ["O", 0.484, 0.4846, 0.8047], ["O", 0.5316, 0.0226, 0.6517], ["Ta", 0.785, 0.0091, 0.8046], ["O", 0.2794, 0.0731, 0.7174], ["Ta", 0.3412, 0.4908, 0.941], ["O", 0.3294, 0.155, 0.9642], ["Ta", 0.3547, 0.0309, 0.936], ["Ta", 0.4244, 0.7994, 0.8896], ["O", 0.4563, 0.2252, 0.855], ["O", 0.8577, 0.6644, 0.9624], ["O", 0.2318, 0.4654, 0.6924], ["O", 0.1415, 0.3122, 0.6479], ["Ta", 0.6703, 0.6179, 0.8268], ["Ta", 0.4673, 0.2623, 0.7277], ["O", 0.2318, 0.3656, 0.7623], ["Ta", 0.5534, 0.1289, 0.8394], ["O", 0.0325, 0.5124, 0.6526], ["O", 0.7443, 0.7458, 0.6884], ["Ta", 0.0027, 0.8441, 0.936], ["Ta", 0.0023, 0.6682, 0.8665], ["O", 0.4789, 0.1754, 0.9109], ["O", 0.8275, 0.6527, 0.854], ["O", 0.1371, 0.8699, 0.7685], ["O", 0.6349, 0.875, 0.7694], ["O", 0.6674, 0.8473, 0.6467], ["O", 0.0955, 0.835, 0.8392], ["O", 0.826, 0.1629, 0.6484], ["O", 0.6949, 0.3481, 0.963], ["O", 0.8202, 0.1297, 0.9617], ["O", 0.3398, 0.8598, 0.9177], ["O", 0.1658, 0.9751, 0.9148], ["O", 0.7274, 0.2288, 0.8608], ["O", 0.9908, 0.5025, 0.9631], ["O", 0.6146, 0.9023, 0.9084], ["O", 0.8806, 0.3324, 0.6964], ["O", 0.9811, 0.9789, 0.9637], ["O", 0.1183, 0.3814, 0.8706], ["O", 0.0162, 0.8378, 0.7105], ["Ta", 0.9148, 0.2582, 0.8737], ["O", 0.6733, 0.8364, 0.9638], ["O", 0.3783, 0.0121, 0.8109], ["Ta", 0.1917, 0.957, 0.8075], ["O", 0.7687, 0.5775, 0.797], ["O", 0.1977, 0.6398, 0.8092], ["O", 0.3826, 0.6824, 0.6507], ["Ta", 0.9364, 0.8176, 0.672], ["Ta", 0.5537, 0.6921, 0.6718], ["O", 0.9032, 0.1091, 0.7697], ["O", 0.4779, 0.9579, 0.8622], ["O", 0.5638, 0.1935, 0.7043], ["Ta", 0.0777, 0.4992, 0.6938], ["O", 0.3703, 0.6158, 0.909], ["O", 0.9768, 0.4984, 0.8509], ["O", 0.054, 0.1799, 0.7066], ["O", 0.7659, 0.2499, 0.754], ["O", 0.733, 0.0655, 0.7079], ["Ta", 0.5078, 0.356, 0.8895], ["O", 0.2987, 0.1868, 0.6538], ["O", 0.6423, 0.0483, 0.8109], ["O", 0.8371, 0.6515, 0.6477], ["O", 0.731, 0.8166, 0.8205], ["O", 0.319, 0.6459, 0.7608], ["O", 0.4015, 0.3632, 0.7055]]}, "definitions": "The barrier for holes is the channel's valence edge less the insulator's, and that for electrons is the insulator's conduction edge less the channel's. By our own rule, the glass's valence edge passes over one filled level for every 20 anions, which in oxides usually puts it 0.2 to 0.7 eV under the highest, and with nitrogen can put it further. Its conduction edge passes over up to as many empty levels that are spread over fewer than ten atoms.", "notes_on_the_results": {"known_limit": "Against 12 measured cases on GaN and SiC, ten of this method's conduction edges were within about 0.8 eV, as often high as low. MgO's was about 3 eV too low, and that of an oxide of Al and Ti 1.5 eV too high. So a change in the barrier for electrons between insulators was no better than predicting none. "}, "run_times": ["r²SCAN and HSE06 on the channel's crystal (8 atoms): 8 s on 16 vCPUs (Intel Xeon).", "melt, quench and vibrations of the glass with PET-MAD, 6 runs (98 atoms): 900 to 1,981 s each on 4 vCPUs (AMD EPYC, Intel Xeon).", "r²SCAN relaxation of the glass in the DFT code, 6 runs (98 atoms): 135 to 507 s each on 16 vCPUs (AMD EPYC, Intel Xeon).", "levels of the glass in the DFT code, once with HSE06 and twice with dielectric-dependent PBE0, 6 runs (98 atoms): 205 to 414 s each on 16 vCPUs (AMD EPYC).", "melt and quench of the insulator on the channel with PET-MAD, 10 runs (271 atoms): 639 to 1,954 s each on 16 vCPUs (AMD EPYC, Intel Xeon).", "r²SCAN relaxation of the stack in the DFT code, 10 runs (367 atoms): 179 to 504 s each on 16 vCPUs (AMD EPYC, Intel Xeon)."]}